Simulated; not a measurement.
{"formula": "Rh6Ga5Si", "space_group": "Immm", "property": "orbital make-up of the electronic states", "method": {"name": "r²SCAN, with Löwdin's projections of the states", "program": "our DFT code", "known_error": "In our tests on 61 crystals, our DFT code and VASP agreed within 0.05 eV on a centre and 1 point on a share nine times in ten, but another choice of orbitals often changes a share by 10 to 60% of itself, and typically moves a centre by 0.1 eV, or by 0.3 for an early metal's d and 0.7 for a metal's p."}, "notes": ["Our DFT code projects the states on free atoms' orbitals, made orthogonal by Löwdin's method, and our own script averages over energy, so counts and shares are approximate.", "A shell's centre is the mean energy of the middle 80% of its filled states, over all its element's atoms, and its marks are the means around their 10% and 90% points. Its count includes its share of the bonds, so a formally empty shell has one too.", "Energies are from the Fermi level, and states are counted down to −12 eV, or −17 for Ga 4s, Ga 4p and Si 3p. A shell may have gaps between its marks, so its centre is a mean and needn't be a level. Weight in a distant band can pull a mark far out, and the centre too.", "Densities of states are of both spins, and are converged to about 5%, except beside narrow peaks and in dips. Those at the Fermi level are averaged over about 0.1 eV, so beside a steep edge they take in its tail.", "The rest of the states lies in shells that aren't named, such as most elements' outer s, or in no orbital, as between the atoms. Most metals' empty p shells aren't projected on, so their neighbours' counts and shares take in part of that weight."], "values": {"filled_shells": {"Rh 4d": {"electrons_per_atom": 8.4, "centre_eV": -3.21, "lower_mark_eV": -5.9, "upper_mark_eV": -1.4}, "Ga 4s": {"electrons_per_atom": 1.0, "centre_eV": -8.22, "lower_mark_eV": -10.4, "upper_mark_eV": -4.3}, "Ga 4p": {"electrons_per_atom": 2.1, "centre_eV": -4.91, "lower_mark_eV": -9.1, "upper_mark_eV": -1.6}, "Si 3p": {"electrons_per_atom": 2.5, "centre_eV": -5.25, "lower_mark_eV": -8.3, "upper_mark_eV": -2.0}}, "states_at_the_fermi_level_per_eV_per_atom": 0.32, "mean_states_per_eV_per_atom_in_ranges_from_the_fermi_level": {"−1.5 to 0 eV": 0.34, "−0.3 to 0 eV": 0.33, "0 to 0.3 eV": 0.35, "0 to 1.5 eV": 0.42}, "shares_at_the_fermi_level_percent": {"Rh 4d": 60, "Ga 4p": 19, "Ga 4s": 9, "Si 3p": 4, "the rest": 8}, "states_at_the_fermi_level_per_eV_per_atom_of_its_element": {"Rh 4d": 0.39, "Ga 4s": 0.068, "Ga 4p": 0.15, "Si 3p": 0.15}}, "structure": {"cell": {"a": 4.113, "b": 6.359, "c": 12.325}, "sites": [["Rh", "4g", 0, 0.2673, 0], ["Rh", "8l", 0, 0.2414, 0.3368], ["Ga", "2b", 0, 0.5, 0.5], ["Ga", "4i", 0, 0, 0.1626], ["Ga", "4j", 0.5, 0, 0.3274], ["Si", "2c", 0.5, 0.5, 0]], "relaxed_in": "r²SCAN", "starting_structure": "a calculated one from the Alexandria database"}, "ground_state": {"method": "r²SCAN", "program": "our DFT code", "energy_above_hull_meV_per_atom": 42, "magnetic_order": "none"}, "notes_on_the_results": {"notes": ["Within 1.5 eV of the Fermi level the density of states, per eV and atom and averaged over about 0.1 eV, is highest (0.74) at the lower end of that range. Within 1.5 eV of the Fermi level it is lowest (0.22) at −0.75 eV."]}, "run_times": {"this_property": ["Our DFT code, r²SCAN single point with density of states (12 atoms, 9×9×9 k-mesh, 17×17×17 k-mesh for the density of states): 64 s on 16 vCPUs (AMD EPYC)."]}}